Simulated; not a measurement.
{"material": "amorphous Mo₅₄B₄₀P₆", "nominal_atomic_percent": {"B": 40.0, "Mo": 54.0, "P": 6.0}, "how_its_cells_were_made": "The learned potential PET-MAD-S 1.6 cooled 6 melts of about 100 atoms (starting temperature 3500 to 3900 K) at 95 to 110 K/ps, with its pressure corrected to DFT's, to 45% of their starting temperature, and then to 300 K in a few ps. VASP, in r²SCAN at one k-point, without spin, then relaxed each glass's atoms and volume at 0 K. So fast a quench leaves more disorder than a real glass has, and the composition may really crystallise or unmix.", "cell": "Number 1 of 6. One cell's values scatter about the glass's.", "atoms_in_the_cell": {"B": 40, "Mo": 54, "P": 6}, "structure": {"method": "A learned potential's quench, relaxed in r²SCAN by VASP.", "cubic_cell_side_angstrom": 10.549, "positions_angstrom": {"B": [[4.9, 9.2, 8.26], [7.2, 7.52, 7.34], [3.74, 5.38, 7.11], [6.12, 2.17, 4.12], [2.04, 3.6, 0.28], [4.63, 4.57, 8.34], [3.16, 4.12, 2.91], [8.37, 6.86, 6.28], [5.38, 1.79, 5.65], [8.16, 7.98, 3.14], [0.59, 2.33, 8.43], [2.32, 7.12, 1.23], [1.16, 0.3, 2.54], [5.09, 0.0, 9.42], [5.91, 6.32, 3.77], [8.39, 4.69, 0.07], [7.97, 0.38, 10.45], [9.82, 5.46, 0.84], [4.64, 7.34, 4.45], [2.17, 3.76, 4.36], [3.8, 0.58, 10.49], [2.29, 1.99, 8.2], [5.43, 1.66, 2.58], [5.34, 4.22, 0.75], [0.06, 9.71, 5.77], [3.93, 0.8, 5.91], [3.29, 8.37, 1.99], [7.91, 1.72, 6.7], [8.46, 5.09, 6.23], [7.77, 10.23, 4.72], [7.13, 1.15, 5.28], [5.57, 3.51, 5.19], [3.9, 6.76, 6.11], [6.63, 0.91, 9.44], [6.21, 8.86, 7.16], [7.31, 9.52, 3.24], [5.58, 7.1, 0.02], [8.38, 3.77, 9.12], [6.99, 4.5, 1.11], [3.96, 8.92, 3.6]], "Mo": [[9.87, 9.77, 9.66], [4.83, 2.47, 9.38], [2.56, 7.27, 7.95], [5.42, 10.53, 4.17], [7.57, 6.54, 1.29], [5.98, 4.07, 2.97], [3.33, 0.09, 2.14], [0.74, 6.76, 10.06], [6.14, 5.52, 6.24], [0.62, 0.28, 7.66], [8.41, 9.63, 6.85], [3.92, 8.63, 10.37], [10.38, 7.97, 7.42], [6.37, 5.04, 9.6], [5.88, 0.22, 0.95], [4.01, 3.09, 6.83], [5.69, 8.31, 2.19], [1.17, 9.17, 1.15], [2.06, 4.13, 8.59], [8.5, 6.0, 8.4], [8.83, 3.91, 2.22], [6.8, 3.42, 7.56], [6.83, 8.14, 5.02], [9.85, 1.15, 1.03], [1.65, 2.31, 6.1], [9.96, 7.74, 4.9], [4.23, 6.07, 2.06], [3.95, 2.67, 1.28], [6.92, 8.94, 9.39], [7.9, 3.29, 5.0], [3.57, 5.5, 10.26], [4.02, 5.11, 4.67], [10.12, 7.33, 2.06], [2.22, 7.53, 3.79], [9.79, 3.66, 7.29], [9.68, 1.16, 5.53], [3.28, 0.14, 8.13], [4.15, 8.94, 6.02], [9.96, 9.91, 3.54], [1.63, 1.45, 10.29], [1.49, 2.57, 2.43], [8.36, 9.33, 1.34], [10.46, 3.83, 4.56], [7.71, 1.22, 2.88], [1.34, 5.13, 1.77], [3.82, 2.29, 4.09], [5.99, 0.54, 7.35], [10.38, 3.61, 10.24], [7.37, 2.56, 0.26], [2.09, 0.05, 4.72], [1.72, 5.39, 6.01], [5.11, 6.98, 8.25], [8.15, 5.9, 4.1], [8.81, 1.44, 8.62]], "P": [[0.35, 5.66, 7.95], [9.92, 1.94, 3.31], [0.44, 5.93, 3.86], [1.7, 8.47, 5.95], [1.64, 9.14, 9.25], [9.0, 7.64, 10.17]]}}, "density": {"method": "The volume that VASP's r²SCAN gave after the learned potential's quench.", "known_error": "Against 31 measured amorphous metals it was 3% high on average, and its root-mean-square error in a change was 9%.", "g_per_cm3": 8.2}, "resistivity": {"method": "Calculated by the Kubo–Greenwood formula, in r²SCAN without spin, by our plane-wave PAW DFT code, at 500 eV on a shifted 3×3×3 mesh. The formula's delta function is broadened to a half-width of 0.1 eV at 1/e of its height. The conductivity is averaged over the axes. The structure is VASP's relaxed one, with no thermal motion, so the temperature enters only by the Fermi function. Spin–orbit coupling, localisation beyond the cell, and a real sample's impurities, voids and surfaces are left out.", "known_error": "It narrowly missed our bar on 93 measured amorphous metals with under 40% of Mn, Fe and Co. It was about 10% low on average, and the root-mean-square error of the logarithm was 26% (32% among films), against 53% for one constant. By a split made afterwards, the 71 that are based on transition metals give 21% against 28%, with 83% of clearly different pairs in the right order, where our bar is 85%. All ten that measure over 300 µΩ cm came out at 0.4 to 0.7 of that. Only one of the 93 held nitrogen, and none was a boride or phosphide of an early transition metal.", "at_300_k_microohm_cm": 155.0, "at_other_broadenings_microohm_cm": {"0.05 eV": 158.0, "0.2 eV": 149.0, "0.4 eV": 143.0}, "notes_on_the_results": {"cautions": ["Among the checked alloys that were calculated at 100 to 200 µΩ cm, one constant did as well as this method (22%), so a small difference from another such alloy may not be real."]}}, "density_of_states": {"method": "Our sums over the same levels, in r²SCAN without spin, by our plane-wave PAW DFT code, each broadened by exp(−x²/s²) with s = 0.15 eV, and counting both spins.", "known_error": "It wasn't checked against measurements. A measured Sommerfeld coefficient is larger than the bare one, by the electrons' coupling to vibrations and spins.", "at_the_fermi_level_per_ev_and_atom": 0.46}, "run_times": ["r²SCAN ground state and Kubo–Greenwood sums in our DFT code (100 atoms): 108 s on 16 vCPUs (AMD EPYC)."]}